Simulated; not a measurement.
{"formula": "Co3TeO8", "space_group": "P2/c", "property": "relaxed structure and formation energy", "method": {"name": "r²SCAN+U+rVV10 (U = 2.3 eV on Co)", "program": "dft", "known_error": "On oxides and halides with a U in our tests, it missed measured formation enthalpies by 0.03 eV per atom and volumes by 2% on average. Its competing phases and elements may have used any of our builds. Put on one zero, their energies agreed within 0.13 meV per atom in nine of ten, but about one magnetic run in fifty ended in another state."}, "notes": ["The values with spin–orbit coupling rest on a further run, with no atom moved and the spins started along c. All the others leave it out.", "The hull is built from a list of measured and predicted phases of these elements, in the same method. Most of those were relaxed by a learned potential and then loosely by DFT, which in a few left the potential's cell as it was.", "The energies of the metals with a U, and of O₂, F₂ and Cl₂, each have a shift that is fitted to measured formation enthalpies.", "A label such as Co1 counts that element's sites, in the structure's order.", "The formation energy is relative to Co's fitted energy, trigonal Te and O₂'s fitted energy.", "Its gap is called direct or indirect in the zone of the magnetic cell, which is twice as large as the crystal's primitive cell and folds its bands.", "In our tests on oxides, the gap in r²SCAN with a U missed measured ones by 0.5 eV on average, and was about as often too wide as too narrow.", "r²SCAN+U+rVV10 can choose the wrong magnetic order, or give one to a crystal that really has none."], "caution": "Some of these results are doubtful; see the notes after them.", "values": {"formation_energy_eV_per_atom": -0.998, "energy_above_hull_meV_per_atom": 141, "band_gap_eV": 1.06, "gap_is_direct": true, "least_direct_gap_eV": 1.06, "density_g_per_cm3": 5.67, "volume_Å3_per_atom": 10.55, "magnetic_order": "antiferromagnetic", "kind_of_order_is_decided_in_this_method": true, "net_moment_μB_per_formula_unit": 0.0, "formation_energy_with_spin_orbit_eV_per_atom": -0.994, "band_gap_with_spin_orbit_eV": 1.04, "dimensions_of_bonding": 2, "is_polar": false, "nearest_neighbours_Å": {"Co–O": 1.84, "Te–O": 1.93}, "neighbours": {"Co1": "6 O (2 at 1.84 and 4 at 1.91 Å) [CoO₆ octahedron, angles 82 to 98°]", "Co2 and Co3": "6 O at 1.90 to 1.93 Å [CoO₆ octahedron, angles 80 to 99°]", "Te": "6 O (2 at 1.93 and 4 at 1.95 Å) [TeO₆ octahedron, angles 82 to 98°]", "O1": "3 Co (1 at 1.84 and 2 at 1.90 Å)", "O2, O3 and O4": "2 Co at 1.91 to 1.93 Å and 1 Te at 1.93 to 1.95 Å"}, "shortest_distances_of_other_pairs_Å": {"Co–Co": 2.87}, "lowest_mixture_of_other_formulas": [{"formula": "Co2TeO6", "space_group": "P4_2/mnm", "share_of_atoms": 0.75, "formation_energy_eV_per_atom": -1.184, "structure_is_by_analogy": true}, {"formula": "Co3O4", "space_group": "Fd-3m", "share_of_atoms": 0.194, "formation_energy_eV_per_atom": -1.294, "structure_is_from": "the Materials Project"}, {"formula": "O2", "share_of_atoms": 0.056}], "energy_above_that_mixture_meV_per_atom": 141}, "structure": {"cell": {"a": 5.515, "b": 5.74, "c": 9.457, "beta": 122.25}, "sites": [["Co", "2a", 0, 0, 0], ["Co", "2c", 0, 0.5, 0], ["Co", "2f", 0.5, 0.2469, 0.25], ["Te", "2f", 0.5, 0.7455, 0.25], ["O", "4g", 0.2301, 0.2437, 0.0154], ["O", "4g", 0.2373, 0.2486, 0.5077], ["O", "4g", 0.2549, 0.0003, 0.7375], ["O", "4g", 0.2578, 0.4949, 0.24]], "relaxed_in": "r²SCAN+U+rVV10 (U = 2.3 eV on Co)", "before_relaxation": {"source": "a calculated one from the Alexandria database", "space_group": "P-1", "cell": {"a": 6.032, "b": 6.095, "c": 8.439, "alpha": 92.86, "beta": 90.58, "gamma": 90.98}, "sites": [["Co", "1a", 0, 0, 0], ["Co", "1d", 0.5, 0, 0], ["Co", "1g", 0, 0.5, 0.5], ["Co", "1h", 0.5, 0.5, 0.5], ["Co", "2i", 0.2449, 0.2508, 0.2512], ["Te", "2i", 0.2589, 0.7511, 0.7488], ["O", "2i", 0.008, 0.9566, 0.7669], ["O", "2i", 0.0253, 0.5267, 0.7283], ["O", "2i", 0.2468, 0.3128, 0.4739], ["O", "2i", 0.2527, 0.1873, 0.0271], ["O", "2i", 0.2764, 0.772, 0.9808], ["O", "2i", 0.2829, 0.7276, 0.5173], ["O", "2i", 0.4894, 0.9811, 0.7744], ["O", "2i", 0.4927, 0.4631, 0.273]]}}, "notes_on_the_results": {"notes": ["DFT reaches this structure both by itself and after a learned potential has taken the relaxation's first steps. No distortion of lower symmetry was looked for, except any that an order of spins or orbitals brings, so the crystal may be unstable against one.", "The crystal's relaxation began in space group P-1 with 24 atoms in the primitive cell, and ended within 0.03 Å of the higher symmetry of space group P2/c.", "Through its 6 O, each Co shares edges with 4 Co and 2 Te. Through its 6 O, Te shares edges with 6 Co.", "The strongest bonds, judged by their lengths, form layers, and the shortest contact between those is O–O at 2.94 Å.", "Another structure of this formula, one from the Materials Project in space group P6_3mc, lies 45 meV per atom below the crystal. That structure has a formation energy of −1.043 eV per atom and 10.1 Å³ per atom, and is listed with 24 atoms in its primitive cell. On its own mesh of k-points, that structure's gap is 0.6 eV in r²SCAN+U+rVV10 (a full calculation may find another magnetic order, and a gap that differs by about 1 eV).", "Occupations of the d shells' natural orbitals, out of 1 for each spin, with U = 2.3 eV on Co: Co2, 0.99 × 2, 0.98, 0.36, 0.31 in both spins; Co1, majority 1.00 × 2, 0.99, 0.53, 0.51 and minority 0.99 × 2, 0.50, 0.36, 0.26; Co3, 0.99 × 3, 0.35, 0.32 in both spins.", "The electrons with a U may settle in several states, and this is the lowest that a search found in this cell."]}, "run_times": {"relaxation_and_ground_state": ["The learned potential PET-OMat, first guess at the structure, which DFT may not use (24 atoms): 14 s on 4 vCPUs (AMD EPYC).", "r²SCAN+U+rVV10 single point, 86 runs: from 4 s (24 atoms, 36 k-points, light settings) to 2.2 min (48 atoms, 54 k-points, spin-polarised, light settings) on 16 vCPUs, summing to 37 min.", "r²SCAN+U+rVV10 search for the lowest filling of the orbitals, 4 runs (24 atoms, spin-polarised, light settings): from 4.2 min (12 k-points) to 17 min (8 k-points) on 4 vCPUs (AMD EPYC), summing to 46 min.", "r²SCAN+U+rVV10 search for the lowest filling of the orbitals (48 atoms, 9 k-points, spin-polarised, light settings): 1.8 min on 16 vCPUs (Intel Xeon).", "r²SCAN+U+rVV10 relaxation, 31 runs: from 8 s (24 atoms, 36 k-points, spin-polarised, 2 steps) to 38 min (48 atoms, 80 k-points, spin-polarised, 24 steps) on 16 vCPUs, summing to 1.7 h.", "r²SCAN+U+rVV10 single point, 2 runs (24 atoms, 120 k-points, spin-polarised, light settings): 61 to 63 s each on 16 vCPUs (AMD EPYC).", "r²SCAN+U+rVV10 single point with band energies, 3 runs (48 atoms, spin-polarised): from 12 s (18 k-points, bands at 11 k-points) to 91 s (80 k-points, bands at 63 k-points) on 16 vCPUs, summing to 2.2 min.", "r²SCAN+U+rVV10+SOC single point with band energies (48 atoms, 18 k-points, bands at 11 k-points): 60 s on 16 vCPUs (AMD EPYC).", "Together these used 43 vCPU-hours."]}}